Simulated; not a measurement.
{"formula": "La2CrGa6", "space_group": "Fm-3m", "property": "magnetic moments under pressure", "method": {"name": "r²SCAN, from cells of slightly less and more volume with the shape and atoms relaxed, at 0 K", "program": "dft", "known_error": "In our tests of r²SCAN on three strongly magnetic metals, the net moment's fall with pressure was within 12% of the measured one in two of them, but three times too small in YFe₂, and in 29 crystals whose d ln m/d ln V was 1 or more, another meta-GGA found no magnetic order in half, and typically differed by a factor of two in the rest."}, "notes": ["The remaining notes are on the crystal's structure and ground state.", "r²SCAN puts the magnetic metals Cr, Fe and Co too low in energy beside many of their compounds, so one that has been made can seem unstable, most of all where that element is among its competing phases.", "r²SCAN can give a metal moments that are too large, or that the real one lacks, and can choose the wrong order."], "caution": "The crystal's structure or ground state is in some doubt; see the notes after the results.", "values": {"log_moment_slope_with_log_volume": 0.94, "hydrostatic_bulk_modulus_GPa": 71.2}, "structure": {"cell": {"a": 9.067}, "sites": [["La", "8c", 0.25, 0.25, 0.25], ["Cr", "4a", 0, 0, 0], ["Ga", "24e", 0.2897, 0, 0]], "relaxed_in": "r²SCAN", "starting_structure": "a guess, made by putting other elements into a known structure and scaling its cell"}, "ground_state": {"method": "r²SCAN", "program": "dft", "energy_above_hull_meV_per_atom": 18, "magnetic_order": "antiferromagnetic"}, "notes_on_the_results": {"notes": ["With 2% less and more volume (steps of 0.02 in ln V), and the shape and atoms relaxed, in the same magnetic order, the pressure changes by +1.49 and −1.36 GPa, which is a bulk modulus of 71.2 GPa.", "The integral of the spin density's size, which is 0.48 μB per atom, changes by −1.93% when squeezed and by +1.83% when stretched, so d ln m/d ln V is 0.94.", "The remaining notes are on the crystal's structure and ground state.", "In its magnetic order, a distortion strains the crystal by up to 0.5% and shifts atoms by up to 0.02 Å, which is averaged out in the structure that is given."]}, "run_times": {"this_property": ["r²SCAN relaxation in a fixed cell, 5 runs (18 atoms, 256 k-points, spin-polarised): from 23 s (1 step) to 66 s (4 steps) on 16 vCPUs, summing to 3.4 min."]}}